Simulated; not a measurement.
{"formula": "Ag3Au12Zn", "space_group": "P4/mmm", "property": "Bader charges", "method": {"name": "r²SCAN, with Bader's analysis of the density", "program": "our DFT code", "known_error": "In our tests on over 100 crystals, our DFT code's and VASP's mean charges of an element differed by 0.01 e in the median, and by about 0.3 e at most, in perchlorates, where our DFT code's match a calculation with all the electrons."}, "notes": ["Sites are numbered by element in the order of the structure's list, and are given only where an element's atoms differ by 0.05 e or more.", "A Bader charge is not an oxidation state: in a salt it's usually smaller, and in an alloy it also counts how the atoms share the space.", "Our own script averages the atoms' charges, and gives any maximum of the density on a bond between two like atoms of a non-metal or metalloid to those atoms.", "Electrons between the atoms, as in an electride, count as an atom's unless the density has a maximum there.", "The values leave out spin–orbit coupling."], "structure": {"cell": {"a": 4.097, "c": 16.43}, "sites": [["Ag", "1a", 0, 0, 0], ["Ag", "2g", 0, 0, 0.2519], ["Au", "1c", 0.5, 0.5, 0], ["Au", "1d", 0.5, 0.5, 0.5], ["Au", "2h", 0.5, 0.5, 0.2528], ["Au", "4i", 0, 0.5, 0.1262], ["Au", "4i", 0, 0.5, 0.3796], ["Zn", "1b", 0, 0, 0.5]], "relaxed_in": "r²SCAN", "starting_structure": "a calculated one from the Alexandria database"}, "values": {"mean_charges_e": {"Ag": 0.29, "Au": -0.13, "Zn": 0.72}, "charges_of_unlike_sites_e": {"Au1": -0.1, "Au2": -0.2, "Au3": -0.11, "Au4": -0.1, "Au5": -0.17}, "mean_basin_volumes_Å3": {"Ag": 15.2, "Au": 18.2, "Zn": 11.5}}, "ground_state": {"method": "r²SCAN", "program": "our DFT code", "energy_above_hull_meV_per_atom": 6, "magnetic_order": "none"}, "run_times": {"this_property": ["Our DFT code, r²SCAN single point with Bader charges (16 atoms, 768 k-points): 52 s on 16 vCPUs (Intel Xeon)."]}}